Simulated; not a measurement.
{"formula": "Si3N4", "space_group": "P31c", "property": "point defect", "of": {"defect": "Si on N's site", "site": ["N", "2a", 0, 0, 0.2927]}, "method": {"name": "DD-RSH-CAM supercell at one k-point, with the atoms relaxed from where r²SCAN left them after a search in PBEsol, and corrected for its size, with r²SCAN's changes of energy in a larger supercell of 168 atoms", "program": "VASP 6.6.1, with our DFT code for the band gap and the permittivities, and pydefect 0.10.1 for the correction", "known_error": "This sort of defect wasn't checked systematically, but donors' levels deeper than 0.1 eV were 0.4 eV from measured ones on average, and anion vacancies' 0.2 eV; those tests had no larger supercell and no relaxation in the hybrid."}, "notes": ["Only the nearest neighbours are listed, so longer bonds may be left out. An element's sites are numbered in the order in which the structure lists them.", "The remaining notes are on the crystal's structure and ground state.", "The gap in r²SCAN is typically 20 to 30% too narrow, by our tests."], "caution": "Some of these results are doubtful; see the notes after them.", "structure": {"cell": {"a": 7.752, "c": 5.62}, "sites": [["Si", "6c", 0.082, 0.5125, 0], ["Si", "6c", 0.0863, 0.8329, 0.2921], ["N", "2a", 0, 0, 0.2927], ["N", "2b", "1/3", "2/3", 0.9444], ["N", "6c", 0.0034, 0.6852, 0.0386], ["N", "6c", 0.0455, 0.3902, 0.2727]], "relaxed_in": "r²SCAN", "starting_structure": "a calculated one from the Materials Project"}, "values": {"host_band_gap_eV": 7.29, "stable_charges": [1, 0, -1], "further_charges_may_be_stable": true, "transition_levels": [{"charges": "+1/0", "above_valence_band_eV": 4.66, "below_conduction_band_eV": 2.63}, {"charges": "0/-1", "above_valence_band_eV": 5.04, "below_conduction_band_eV": 2.26}], "capture_of_a_carrier": {"charge_before": -1, "captures": "hole", "zero_phonon_line_eV": 5.04, "relaxation_energy_eV": 0.82, "mean_phonon_energy_meV": 89, "huang_rhys_factor": 9.2, "classical_barrier_to_nonradiative_capture_eV": 5.45, "emission_peak_if_radiative_eV": 4.22, "emission_width_at_300_K_eV": 0.65}}, "ground_state": {"method": "r²SCAN", "program": "our DFT code", "energy_above_hull_meV_per_atom": 0, "magnetic_order": "none"}, "notes_on_the_results": {"notes": ["Charges from +1 to −1 were calculated, in a supercell of 84 atoms whose images lie 9.6 Å apart. There, at one mean-value k-point, away from Γ, VASP relaxed 85 defect structures with PBEsol, and then, with r²SCAN, the best at each charge that the defect held. A relaxation stops, often at its first step in the second functional, once it is predicted to gain under 4 meV more in the first or 8 meV in the second, and that gain is counted. One that runs out of steps may have up to 50 meV left. The size correction (after Kumagai and Oba) uses a static permittivity of 7.6 to 7.8 by axis. Each of three sites of N had its own search through the charges. The numbers here are for the site N1, on which the defect costs least in r²SCAN, to within 0.05 eV, at a charge of +1. Of the four sites that N has, only three were calculated.", "VASP then relaxed the perfect cell and three of the defect's structures in DD-RSH-CAM, on the same lattice. The perfect cell's atoms moved by up to 0.02 Å, which gained 0.03 eV, and the defect's structures were given the same moves beforehand. The valence-band top is the perfect cell's highest level, moved by r²SCAN's step from its k-point to the true top. The gap of 7.29 eV is DD-RSH-CAM's by our DFT code on r²SCAN's structure, plus the 0.02 eV by which relaxing widened it at the cell's k-point. DD-RSH-CAM's share of exact exchange falls from 100% at short range to 25% at long range, which is the inverse of the crystal's electronic permittivity, and is half way between at 0.3 Å.", "With r²SCAN, VASP also relaxed the states that are stable or nearly so in a larger supercell, of 168 atoms whose images lie 13.4 Å apart, and corrected them likewise. That changed their energies by +0.18 eV at +1, +0.09 eV at 0 and +0.09 eV at −1. DD-RSH-CAM wasn't run in that cell, and its energies at those charges are given the same changes.", "As the Fermi level rises through the gap, the defect's charge seems to go from +1 to 0, then −1. (+1/0) lies 4.66 eV above the valence-band top and 2.63 eV below the conduction-band bottom. (0/−1) lies 5.04 eV above the valence-band top and 2.26 eV below the conduction-band bottom.", "Counting from the valence-band top, the study from r²SCAN's energies, in HSE06's gap of 6.1 eV, has (+1/0) at 3.93 eV; (0/−1) at 4.44 eV. That puts (+1/0) 2.21 eV and (0/−1) 1.70 eV below HSE06's conduction-band bottom.", "At a charge of −1, it has 3 Si at 2.07 Å, where N had 3 Si at 1.73 Å. At a charge of 0, with one unpaired electron and 49% of the atoms' spin on one Si, it has 3 Si at 2.10 Å, where N had 3 Si at 1.73 Å. At a charge of +1, it has 1 N at 1.91 Å and 3 Si at 2.15 Å, where N had 3 Si at 1.73 Å, and lies 0.5 Å off the site.", "The defect's own relaxation in DD-RSH-CAM gained 0.02 eV at +1, 0.02 eV at 0 and 0.02 eV at −1.", "At a charge of −1 the defect can capture a hole from the valence-band top, which frees 5.04 eV. The atoms then move, by 1.1 amu^½ Å in mass-weighted distance, and give 0.82 eV to phonons, so the emission peaks at 4.22 eV. Of that relaxation, 0.23 eV is the correction for the cell's size, mostly for the ions' polarisation beyond it. The motion and its forces are only those within the cell. By the forces that set off that motion, the phonons' mean energy is 89 meV, and so the Huang–Rhys factor is 9.2. That makes the band 0.63 eV wide at half its height in the cold, and 0.65 eV at 300 K. The two states' parabolas cross 5.5 eV up, which is the classical barrier to capture without light. Any error in DD-RSH-CAM's gap passes into these energies. Stiff modes rule the phonons' mean energy, so the Huang–Rhys factor is a lower bound. This hybrid's light wasn't checked against measurement.", "The levels on the other sites are only for information, and are from r²SCAN's energies in the first supercell, counted from HSE06's valence-band top. On N3 it costs 0.89 eV more in mid-gap, and has (+3/+1) at 1.32 eV; (+1/0) at 2.40 eV; (0/−1) at 3.16 eV. On N4 it costs 0.85 eV more in mid-gap, and has (+3/+1) at 1.22 eV; (+1/0) at 2.56 eV; (0/−1) at 3.65 eV.", "The study in r²SCAN has these doubts, which the hybrid hasn't tested. A separate search, for the crystal's doping limits, found this defect lower in the first supercell, with a formation energy at the valence-band top of 1.27 eV at a charge of +5, 0.08 eV at +4, 0.94 eV at +3, 9.14 eV at −1, 14.89 eV at −2, 20.39 eV at −3 and 26.99 eV at −4, though perhaps on another site. So a stable charge or a level may be missing or wrong here.", "Another form of this crystal is 3 meV per atom lower, so this one may be unstable to a distortion that this supercell can't hold."]}, "run_times": {"this_property": ["Our DFT code, r²SCAN DFPT permittivity and Born charges with their ground state (28 atoms, 36 k-points, 36-point k-mesh for the density and further k-points of its own for the field's response): 18 s on 16 vCPUs (AMD EPYC).", "Our DFT code, RPA@r²SCAN dielectric matrix at one q-point with its ground state (28 atoms, 2 k-points, 1,220 empty bands, 150 eV screening cutoff): 26 s on 16 vCPUs (AMD EPYC).", "Our DFT code, DD-RSH-CAM single point (28 atoms, 24 k-points): 44 s on 16 vCPUs (AMD EPYC).", "Our DFT code, DD-RSH-CAM's screened stand-in single point with band energies (28 atoms, 24 k-points, bands at 1 k-point): 56 s on 16 vCPUs (AMD EPYC).", "Our DFT code, r²SCAN single point (28 atoms, 36 k-points): 8 s on 4 vCPUs (AMD EPYC).", "Our DFT code, HSE06 single point with band energies (28 atoms, 24 k-points, bands at 1 k-point): 51 s on 16 vCPUs (AMD EPYC).", "Our DFT code, r²SCAN single point with band energies (28 atoms, 80 k-points, bands at 4 k-points): 10 s on 4 vCPUs (AMD EPYC).", "Our DFT code, r²SCAN DFPT Γ-point phonons, permittivity and Born charges with their ground state (28 atoms, 36 k-points, 36-point k-mesh for the density and further k-points of its own for the field's response): 52 s on 16 vCPUs (AMD EPYC).", "pydefect, finite-size charge corrections, 91 runs: 1 to 4 s each on 4 vCPUs, summing to 3.1 min.", "Its runs, timed or not, include those on the perfect crystal, and the semilocal search for the defect's structures."]}}